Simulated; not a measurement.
{"material": "amorphous SiO₂/largely crystalline HfO₂ with an oxide layer of 75% Mo and 25% P", "family": "dipole layers between amorphous silica and largely crystalline hafnia", "design": {"dopant": "Mo", "codopant": "P", "share": 25}, "added_cations_1e14_per_cm2": {"Mo": 5.44, "P": 1.81}, "method": "Learned potentials made this structure. NEP89 quenched the two films, and PET-MAD relaxed them, and then, with every mass set to 25 u, melted the middle of the stack at 5000 K, held it at 3200 K for 4.5 ps, cooled it to 1400 K in 9 ps and then to 100 K, and relaxed it. r²SCAN at 500 eV (PAW, Γ point, dipole correction) then relaxed it for up to 12 steps, towards 0.12 eV/Å. Atoms tagged 0 stayed where the potentials put them, and those tagged 2 moved as one body. The undoped stacks' and crystalline oxides' values were calculated beforehand in the DFT code, with the same PAW files. A threshold shift is the vacuum step of a blank, which is the same stack with a layer of HfO₂, less this stack's. In trials with P alone, no chain of bonds joined the silica to the hafnia in 3 of 16 cells. The shift of such a cell is that of two separate faces with the oxide between them, and not of a bonded gate stack.", "check_against_measurements": "This method missed its check: for six elements, differences between mean shifts were 0.32 V off, where 0.25 was allowed and predicting no change gives 0.44. That supports a large change's direction, and not its size. The other quantities are unchecked. No measured shift was compared for Mo. No measured shift was compared for P.", "limits": "There is no silicon channel, gate metal or fixed charge, and the layer was put at the interface by hand. The potentials have no explicit long-range electrostatics. PET-MAD's energies favour large dipoles more than r²SCAN's do, so it probably exaggerates differences between layers. The slab's free faces can set its gap. The melt's height is fixed by an assumed volume for each oxide, which the added thickness mostly repeats.", "note": "This is one small glass. Its step scatters from glass to glass by 0.6 to 1.2 V, depending on the layer, so only the mean of many is a prediction. A state's shares are as the DFT code divides it among the atoms, and another division would give other shares.", "zero_of_the_shifts": "The blank only adds HfO₂ to HfO₂, which should shift nothing, yet its vacuum step lies 0.26 ± 0.05 V from that of the stack with no layer, for an unknown cause. So the zero of these shifts is unsure by about that much, and those from the blank were mostly more negative than the measured ones. This layer's mean shift is negative from the blank and positive from the stack with no layer, so the calculation doesn't show which way it moves a threshold.", "r2SCAN": {"vacuum_step_hafnia_less_silica_eV": -1.887, "slab_gap_eV": 1.46, "highest_filled_state_shares": {"Si": 0.03, "O": 0.95, "Hf": 0.02, "P": 0.0, "Mo": 0.0}, "lowest_empty_state_shares": {"Si": 0.0, "O": 0.38, "Hf": 0.03, "P": 0.0, "Mo": 0.59}, "threshold_shift_V": 1.266, "largest_force_left_eV_per_angstrom": 0.073, "dopants": {"Mo": {"effective_coordination_number": 3.81, "oxygen_bond_angstrom": 1.777, "share_of_its_oxygens_on_Si": 0.22, "share_of_its_oxygens_on_Hf": 0.39}, "P": {"effective_coordination_number": 3.83, "oxygen_bond_angstrom": 1.541, "share_of_its_oxygens_on_Si": 0.0, "share_of_its_oxygens_on_Hf": 0.75}}, "Si_O_Si_bridges": 45, "oxygens_on_one_Si": 7, "O_O_bonds": 0}, "structure_from_the_learned_potentials": {"cell_angstrom": [10.5, 10.5, 31.0], "elements": "Si O O Si Si O O O O Si O O O Si O Si O Si O O O O Si O Si Si Si Si O O Si O O O Si Si Si Si O O O O Si O O O Si O O O O O O O O Si O O O O O O O O O Si O Si O Si O Si O O O Hf O O Hf O Hf Hf Hf O O Hf Hf O Hf O O O Hf O Hf O O O O O Hf Hf O O Hf O Hf O O O O O O Hf Hf O O Hf O O O O O Hf O Hf O O O Hf O Hf O O O Hf Hf O O Hf O O O O O O O O O P O O O O O Mo Mo O Mo O O Mo P O O O O O Mo O O O O O Mo", "tags": "0111101011101010110111000111001100110100100001010011111111011110001000012122112121212112222112111121222122111121111221221211222222122112121121211111111111111111111111111111111", "positions_angstrom": [[6.169, 8.598, 8.589], [9.536, 1.587, 12.695], [9.621, 3.111, 9.872], [9.375, 0.329, 11.778], [8.215, 5.248, 13.367], [3.147, 6.063, 6.83], [4.405, 1.37, 17.261], [7.966, 6.501, 6.087], [5.269, 8.19, 9.869], [7.962, 8.089, 12.225], [1.484, 3.54, 14.314], [3.481, 0.656, 8.25], [6.829, 4.513, 12.988], [1.668, 5.991, 7.52], [6.362, 8.286, 12.218], [1.436, 3.488, 6.221], [0.369, 10.012, 11.826], [0.371, 2.512, 13.551], [7.749, 8.847, 8.781], [1.527, 7.228, 16.063], [5.06, 1.17, 10.251], [1.162, 7.577, 11.263], [9.06, 3.06, 6.567], [9.16, 4.525, 7.211], [2.323, 1.757, 8.438], [10.173, 3.955, 11.156], [5.526, 4.758, 12.123], [1.482, 6.184, 10.492], [2.502, 4.258, 5.208], [5.231, 5.897, 5.43], [9.006, 8.026, 9.357], [9.2, 4.578, 12.278], [0.892, 1.212, 8.959], [1.892, 6.64, 9.0], [5.27, 7.51, 11.331], [9.424, 3.81, 15.753], [6.396, 6.218, 6.574], [0.973, 9.03, 10.616], [6.425, 4.864, 7.511], [9.197, 1.808, 7.6], [8.291, 6.886, 13.268], [5.918, 7.503, 7.43], [6.14, 3.351, 6.934], [2.119, 2.193, 6.885], [5.834, 2.175, 8.004], [2.995, 2.753, 9.583], [3.899, 4.96, 5.857], [2.618, 5.426, 11.316], [10.445, 3.09, 5.626], [4.702, 3.563, 6.185], [2.377, 9.871, 10.629], [3.349, 1.737, 12.04], [0.217, 5.247, 10.362], [0.755, 3.115, 12.001], [5.776, 5.986, 11.097], [4.103, 2.384, 10.743], [5.086, 3.54, 11.175], [9.152, 0.656, 10.17], [7.493, 2.953, 6.052], [4.349, 5.08, 13.172], [8.623, 7.545, 10.84], [10.415, 8.882, 9.397], [1.322, 1.079, 13.666], [9.209, 6.753, 8.418], [0.376, 6.528, 6.6], [5.028, 0.92, 8.668], [8.462, 9.63, 12.378], [9.854, 1.72, 9.082], [5.696, 10.062, 8.168], [9.309, 6.097, 6.97], [1.32, 4.409, 7.581], [3.157, 6.085, 12.723], [7.334, 10.119, 23.974], [0.344, 8.511, 20.255], [2.08, 2.383, 25.74], [5.584, 3.755, 24.265], [4.375, 2.998, 19.689], [8.498, 1.218, 20.666], [3.836, 6.338, 25.367], [2.059, 8.758, 22.12], [2.084, 3.753, 24.267], [5.286, 9.909, 20.544], [9.083, 9.005, 24.267], [5.805, 1.104, 21.578], [5.587, 5.193, 25.791], [7.316, 2.466, 21.67], [0.427, 7.198, 21.778], [7.332, 7.593, 23.783], [0.336, 6.34, 25.367], [0.331, 7.592, 23.783], [9.084, 7.634, 25.74], [5.5, 8.688, 22.193], [2.014, 9.716, 20.203], [5.586, 10.443, 25.79], [9.032, 5.064, 19.988], [1.912, 8.947, 18.312], [8.939, 5.962, 18.183], [6.919, 1.636, 18.626], [2.081, 7.633, 25.742], [1.843, 3.498, 19.577], [2.083, 9.004, 24.269], [7.336, 6.34, 25.366], [3.829, 7.592, 23.784], [9.036, 6.264, 21.61], [0.334, 1.09, 25.365], [0.334, 10.118, 23.977], [0.361, 2.496, 21.305], [6.93, 7.423, 17.383], [3.476, 0.511, 20.915], [3.32, 5.492, 20.214], [0.33, 2.341, 23.781], [2.042, 6.207, 22.268], [9.801, 2.572, 14.816], [7.277, 7.578, 21.666], [9.207, 9.775, 20.238], [9.084, 10.443, 25.791], [3.827, 2.341, 23.781], [5.423, 4.828, 20.019], [0.336, 4.869, 23.978], [2.085, 10.442, 25.791], [2.118, 3.085, 22.101], [5.581, 2.385, 25.736], [6.255, 6.121, 15.255], [3.672, 7.169, 21.752], [2.087, 5.192, 25.792], [3.834, 1.091, 25.365], [9.081, 2.385, 25.736], [3.834, 4.868, 23.977], [5.582, 7.634, 25.739], [9.084, 3.755, 24.265], [5.512, 3.608, 22.061], [7.335, 1.091, 25.364], [3.833, 10.117, 23.977], [9.786, 3.183, 19.55], [3.862, 5.396, 15.992], [5.583, 9.005, 24.266], [3.96, 2.278, 21.661], [7.329, 2.344, 23.78], [5.538, 6.256, 21.471], [1.847, 5.015, 15.56], [9.085, 5.193, 25.791], [9.059, 8.8, 22.115], [7.335, 4.87, 23.975], [0.51, 0.577, 20.87], [0.656, 5.553, 20.212], [9.429, 0.506, 18.357], [2.134, 1.012, 18.68], [8.526, 4.838, 14.891], [9.177, 3.447, 22.1], [1.975, 5.045, 19.446], [7.21, 9.22, 20.46], [2.066, 5.567, 18.07], [7.296, 3.921, 20.165], [4.487, 8.007, 16.69], [5.993, 10.158, 15.736], [2.296, 0.285, 12.383], [1.597, 8.888, 16.55], [5.296, 9.857, 18.512], [5.246, 6.294, 16.57], [2.538, 3.23, 16.929], [5.541, 5.235, 18.108], [4.738, 9.879, 16.793], [7.993, 7.182, 18.392], [0.143, 9.631, 16.143], [0.097, 4.66, 16.395], [3.037, 9.996, 15.964], [8.62, 3.052, 17.028], [7.324, 6.608, 19.754], [8.566, 2.008, 18.527], [3.76, 8.503, 20.235], [8.82, 8.411, 18.696], [3.172, 9.723, 13.302], [3.881, 7.466, 12.156], [2.095, 6.188, 13.878], [3.206, 2.298, 18.199]]}, "structure_after_r2SCAN": {"cell_angstrom": [10.5, 10.5, 31.0], "elements": "Si O O Si Si O O O O Si O O O Si O Si O Si O O O O Si O Si Si Si Si O O Si O O O Si Si Si Si O O O O Si O O O Si O O O O O O O O Si O O O O O O O O O Si O Si O Si O Si O O O Hf O O Hf O Hf Hf Hf O O Hf Hf O Hf O O O Hf O Hf O O O O O Hf Hf O O Hf O Hf O O O O O O Hf Hf O O Hf O O O O O Hf O Hf O O O Hf O Hf O O O Hf Hf O O Hf O O O O O O O O O P O O O O O Mo Mo O Mo O O Mo P O O O O O Mo O O O O O Mo", "tags": "0111101011101010110111000111001100110100100001010011111111011110001000012122112121212112222112111121222122111121111221221211222222122112121121211111111111111111111111111111111", "positions_angstrom": [[6.169, 8.598, 8.589], [9.557, 1.658, 12.696], [9.663, 3.117, 9.87], [9.366, 0.391, 11.8], [8.132, 5.301, 13.306], [3.147, 6.063, 6.83], [4.231, 1.641, 17.577], [7.966, 6.501, 6.087], [5.25, 8.172, 9.845], [7.942, 8.162, 12.202], [1.513, 3.649, 14.391], [3.481, 0.656, 8.25], [6.738, 4.529, 13.057], [1.668, 5.991, 7.52], [6.346, 8.382, 12.16], [1.436, 3.488, 6.221], [0.36, 10.067, 11.828], [0.396, 2.606, 13.588], [7.749, 8.847, 8.781], [1.539, 7.62, 16.02], [5.076, 1.2, 10.248], [1.122, 7.619, 11.26], [9.06, 3.06, 6.567], [9.16, 4.525, 7.211], [2.323, 1.757, 8.438], [10.131, 4.01, 11.149], [5.44, 4.786, 12.183], [1.456, 6.226, 10.494], [2.502, 4.258, 5.208], [5.231, 5.897, 5.43], [9.019, 8.042, 9.344], [9.052, 4.624, 12.171], [0.892, 1.212, 8.959], [1.892, 6.64, 9.0], [5.252, 7.547, 11.328], [9.405, 3.97, 15.718], [6.396, 6.218, 6.574], [0.966, 9.077, 10.614], [6.425, 4.864, 7.511], [9.197, 1.808, 7.6], [8.204, 6.934, 13.23], [5.918, 7.503, 7.43], [6.14, 3.351, 6.934], [2.119, 2.193, 6.885], [5.834, 2.175, 8.004], [2.981, 2.741, 9.602], [3.899, 4.96, 5.857], [2.593, 5.494, 11.336], [10.445, 3.09, 5.626], [4.702, 3.563, 6.185], [2.374, 9.892, 10.673], [3.36, 1.66, 12.053], [0.189, 5.297, 10.362], [0.732, 3.283, 12.076], [5.742, 6.01, 11.162], [4.079, 2.365, 10.772], [4.99, 3.559, 11.258], [9.144, 0.678, 10.184], [7.493, 2.953, 6.052], [4.276, 5.172, 13.231], [8.635, 7.609, 10.841], [10.42, 8.918, 9.384], [1.316, 1.182, 13.702], [9.209, 6.753, 8.418], [0.376, 6.528, 6.6], [5.028, 0.92, 8.668], [8.464, 9.688, 12.412], [9.854, 1.72, 9.082], [5.696, 10.062, 8.168], [9.309, 6.097, 6.97], [1.32, 4.409, 7.581], [3.111, 6.186, 12.73], [7.186, 10.562, 24.027], [0.224, 8.938, 20.293], [1.932, 2.826, 25.792], [5.436, 4.197, 24.317], [4.198, 3.451, 19.789], [8.46, 1.627, 20.877], [3.688, 6.781, 25.42], [1.94, 9.222, 22.156], [1.936, 4.196, 24.319], [5.172, 10.345, 20.541], [8.935, 9.448, 24.32], [5.65, 1.524, 21.645], [5.438, 5.636, 25.843], [7.175, 2.876, 21.712], [0.284, 7.651, 21.839], [7.184, 8.036, 23.835], [0.188, 6.783, 25.42], [0.183, 8.035, 23.835], [8.936, 8.077, 25.793], [5.342, 9.15, 22.232], [1.882, 10.15, 20.175], [5.438, 10.886, 25.842], [8.858, 5.48, 20.16], [1.846, 9.304, 18.327], [8.935, 6.36, 18.339], [6.842, 2.141, 18.87], [1.933, 8.076, 25.795], [1.662, 3.889, 19.664], [1.935, 9.447, 24.321], [7.188, 6.782, 25.419], [3.68, 8.035, 23.836], [8.883, 6.72, 21.739], [0.186, 1.533, 25.417], [0.186, 10.56, 24.029], [0.206, 2.899, 21.387], [6.946, 7.68, 17.365], [3.376, 1.011, 20.716], [3.136, 5.92, 20.283], [0.182, 2.784, 23.833], [1.908, 6.685, 22.354], [9.809, 2.699, 14.838], [7.129, 8.016, 21.719], [9.091, 10.202, 20.307], [8.936, 10.886, 25.843], [3.679, 2.784, 23.834], [5.231, 5.249, 20.099], [0.188, 5.312, 24.03], [1.936, 10.885, 25.844], [1.972, 3.481, 22.168], [5.433, 2.827, 25.788], [6.225, 6.198, 15.329], [3.53, 7.638, 21.803], [1.939, 5.634, 25.844], [3.686, 1.533, 25.418], [8.933, 2.827, 25.789], [3.686, 5.311, 24.029], [5.434, 8.077, 25.791], [8.936, 4.198, 24.317], [5.334, 4.031, 22.134], [7.187, 1.534, 25.416], [3.685, 10.56, 24.03], [9.601, 3.588, 19.592], [3.746, 5.84, 16.088], [5.435, 9.448, 24.318], [3.824, 2.683, 21.719], [7.181, 2.787, 23.832], [5.391, 6.711, 21.526], [1.803, 5.204, 15.542], [8.937, 5.636, 25.843], [8.951, 9.228, 22.183], [7.187, 5.313, 24.027], [0.431, 1.003, 20.939], [0.497, 5.921, 20.364], [9.314, 0.882, 18.471], [1.774, 1.427, 18.649], [8.515, 4.947, 14.82], [9.032, 3.939, 22.138], [1.79, 5.448, 19.536], [7.105, 9.667, 20.556], [1.822, 5.969, 18.163], [7.116, 4.404, 20.311], [4.617, 8.407, 16.543], [5.948, 10.783, 15.803], [2.252, 0.268, 12.455], [1.576, 9.26, 16.546], [5.392, 10.142, 18.52], [5.228, 6.62, 16.596], [2.546, 3.641, 17.048], [5.408, 5.657, 18.204], [4.747, 10.255, 16.832], [7.954, 7.562, 18.45], [0.116, 9.978, 16.12], [0.044, 4.868, 16.367], [3.041, 10.392, 16.035], [8.517, 3.296, 16.986], [7.237, 7.055, 19.814], [8.496, 2.414, 18.569], [3.641, 8.964, 20.267], [8.685, 8.848, 18.734], [3.019, 9.667, 13.428], [3.869, 7.541, 12.162], [2.017, 6.331, 13.861], [2.998, 2.64, 18.36]]}, "run_times": ["melt and quench of 2 cells with the learned potential PET-MAD, 64 runs (175 atoms): 2,249 to 5,786 s each on 4 vCPUs (AMD EPYC, Intel Xeon).", "r²SCAN relaxation, 127 runs (175 atoms): 171 to 1,363 s each on 16 vCPUs (AMD EPYC, Intel Xeon).", "HSE06 single point, 3 runs (175 atoms): 626 to 751 s each on 16 vCPUs (AMD EPYC).", "r²SCAN relaxation (175 atoms): 1,046 s on 16 vCPUs (Intel Xeon)."]}